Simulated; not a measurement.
{"formula": "C19H11NO2RuS", "space_group": "P-1", "property": "orbital make-up of the electronic states", "method": {"name": "r²SCAN+rVV10, with Löwdin's projections of the states", "program": "our DFT code", "known_error": "In our tests on 61 crystals, our DFT code and VASP agreed within 0.05 eV on a centre and 1 point on a share nine times in ten, but another choice of orbitals often changes a share by 10 to 60% of itself, and typically moves a centre by 0.1 eV, or by 0.3 for an early metal's d and 0.7 for a metal's p."}, "notes": ["Our DFT code projects the states on free atoms' orbitals, made orthogonal by Löwdin's method, and our own script averages over energy, so counts and shares are approximate.", "A shell's centre is the mean energy of the middle 80% of its filled states, over all its element's atoms, and its marks are the means around their 10% and 90% points. Its count includes its share of the bonds, so a formally empty shell has one too.", "Energies are from the valence-band top, and states are counted down to −12 eV. A shell may have gaps between its marks, so its centre is a mean and needn't be a level. Weight in a distant band can pull a mark far out, and the centre too.", "The shares of the highest filled and the lowest empty state are means over any states that are degenerate with them. Those within 0.3 eV can differ, since a flatter band nearby can outweigh that state.", "The rest of the states lies in shells that aren't named, such as most elements' outer s, or in no orbital, as between the atoms. Most metals' empty p shells aren't projected on, so their neighbours' counts and shares take in part of that weight.", "The remaining notes are on the crystal's structure and ground state.", "In a crystal of molecules, the gap in r²SCAN+rVV10 was typically 35 to 45% narrower than by G₀W₀ in our tests."], "caution": "Some of these results are doubtful; see the notes after them.", "values": {"filled_shells": {"N 2p": {"electrons_per_atom": 3.5, "centre_eV": -5.51, "lower_mark_eV": -10.2, "upper_mark_eV": -2.2}, "H 1s": {"electrons_per_atom": 0.7, "centre_eV": -6.3, "lower_mark_eV": -10.2, "upper_mark_eV": -3.6}, "Ru 4d": {"electrons_per_atom": 6.9, "centre_eV": -2.58, "lower_mark_eV": -7.0, "upper_mark_eV": -0.6}, "C 2p": {"electrons_per_atom": 2.7, "centre_eV": -5.15, "lower_mark_eV": -9.6, "upper_mark_eV": -1.3}, "O 2p": {"electrons_per_atom": 4.4, "centre_eV": -6.59, "lower_mark_eV": -9.3, "upper_mark_eV": -3.6}, "S 3p": {"electrons_per_atom": 4.2, "centre_eV": -2.9, "lower_mark_eV": -6.3, "upper_mark_eV": -0.4}}, "shares_within_0.3_eV_of_the_valence_band_top_percent": {"C 2p": 41, "S 3p": 31, "Ru 4d": 20, "O 2p": 2, "the rest": 6}, "shares_within_0.3_eV_of_the_conduction_band_bottom_percent": {"C 2p": 76, "N 2p": 13, "Ru 4d": 3, "S 3p": 2, "O 2p": 1, "the rest": 6}, "shares_of_the_highest_filled_state_percent": {"C 2p": 45, "S 3p": 28, "Ru 4d": 19, "O 2p": 2, "the rest": 5}, "shares_of_the_lowest_empty_state_percent": {"C 2p": 74, "N 2p": 13, "Ru 4d": 3, "S 3p": 2, "O 2p": 2, "the rest": 6}}, "structure": {"cell": {"a": 8.596, "b": 9.518, "c": 10.201, "alpha": 105.36, "beta": 90.28, "gamma": 108.84}, "sites": [["N", "2i", 0.2263, 0.2197, 0.304], ["H", "2i", 0.029, 0.3708, 0.1234], ["H", "2i", 0.1089, 0.4714, 0.5254], ["H", "2i", 0.1559, 0.8349, 0.9617], ["H", "2i", 0.2644, 0.718, 0.6957], ["H", "2i", 0.2838, 0.5966, 0.2084], ["H", "2i", 0.3101, 0.4642, 0.9742], ["H", "2i", 0.3597, 0.7116, 0.9256], ["H", "2i", 0.3972, 0.0748, 0.0278], ["H", "2i", 0.4092, 0.2903, 0.9351], ["H", "2i", 0.4587, 0.3257, 0.4082], ["H", "2i", 0.5093, 0.5704, 0.3469], ["Ru", "2i", 0.156, 0.0269, 0.381], ["C", "2i", 0.0375, 0.914, 0.8227], ["C", "2i", 0.0411, 0.037, 0.7681], ["C", "2i", 0.106, 0.2269, 0.2216], ["C", "2i", 0.1207, 0.3285, 0.653], ["C", "2i", 0.126, 0.3635, 0.1866], ["C", "2i", 0.1553, 0.471, 0.6243], ["C", "2i", 0.1627, 0.9282, 0.9179], ["C", "2i", 0.1722, 0.178, 0.8155], ["C", "2i", 0.1836, 0.3217, 0.7784], ["C", "2i", 0.243, 0.6092, 0.7196], ["C", "2i", 0.2487, 0.9066, 0.2548], ["C", "2i", 0.2686, 0.4898, 0.2337], ["C", "2i", 0.2674, 0.4646, 0.8743], ["C", "2i", 0.2961, 0.6054, 0.8471], ["C", "2i", 0.297, 0.0637, 0.9565], ["C", "2i", 0.3017, 0.1862, 0.9055], ["C", "2i", 0.3405, 0.0989, 0.5184], ["C", "2i", 0.3661, 0.3406, 0.3461], ["C", "2i", 0.3929, 0.4773, 0.3127], ["O", "2i", 0.3023, 0.8317, 0.172], ["O", "2i", 0.4561, 0.14, 0.5941], ["S", "2i", 0.0102, 0.8294, 0.4777]], "relaxed_in": "r²SCAN+rVV10", "starting_structure": "a measured one from the Crystallography Open Database"}, "ground_state": {"method": "r²SCAN+rVV10", "program": "our DFT code", "energy_above_hull_meV_per_atom": 221, "magnetic_order": "none"}, "notes_on_the_results": {"notes": ["What a shell has below the lowest energy that is counted, as in the 2s bands of N, O and F, is left out, so its count can be short. That limit may run through a band here, so the marks and centres of N 2p and H 1s may depend on it."]}, "run_times": {"this_property": ["Our DFT code, r²SCAN+rVV10 single point with density of states (70 atoms, 3×3×3 k-mesh, 294-point k-mesh for the density of states): 7.9 min on 16 vCPUs (Intel Xeon)."]}}